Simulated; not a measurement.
{"formula": "Ca2MnAs2", "space_group": "Ibam", "property": "refractive index and optical absorption", "method": {"name": "r²SCAN by independent particles, moved to HSE06's gap, without excitons, local fields, phonons or spin–orbit coupling", "program": "dft", "known_error": "We have no test on magnets, and in our tests on 54 other crystals with direct gaps over 1.2 eV, it missed the refractive index measured below the gap by 3% on average."}, "notes": ["In a magnet one shift for all transitions is crude, and those within an ion's own shell, which colour many such crystals, are missing.", "The onsets share the error of HSE06's gap. In our tests on 44 magnetic insulators of 3d metals, HSE06 missed the measured gap, mostly an edge of absorption, by 0.7 eV on average, and was usually too wide.", "The remaining notes are on the crystal's structure and ground state.", "r²SCAN can choose the wrong magnetic order, or give one to a crystal that really has none."], "caution": "Some of these results are doubtful; see the notes after them.", "structure": {"cell": {"a": 6.591, "b": 12.15, "c": 6}, "sites": [["Ca", "8j", 0.1796, 0.3583, 0], ["Mn", "4a", 0, 0, 0.25], ["As", "8j", 0.2259, 0.1148, 0]], "relaxed_in": "r²SCAN", "starting_structure": "a calculated one from the Alexandria database"}, "values": {"refractive_index_at_long_wavelengths": 2.92, "electronic_permittivity": 8.5, "refractive_index_at_589_nm": 3.6, "refractive_index_at_589_nm_by_polarisation": {"along a": 3.64, "along b": 3.43, "along c": 3.74}, "birefringence_at_long_wavelengths": 0.14, "birefringence_at_589_nm": 0.308, "abbe_number": null, "onset_of_direct_absorption_at_1_per_μm_eV": 2.2, "onset_above_band_gap_eV": 0.31, "onset_of_direct_absorption_at_10_per_μm_eV": 2.38, "direct_absorption_at_589_nm_per_μm": 0.23, "efficiency_of_an_ideal_solar_cell_0.5_μm_thick_by_direct_absorption_percent": 16.4}, "ground_state": {"method": "r²SCAN", "program": "dft", "energy_above_hull_meV_per_atom": 0, "magnetic_order": "antiferromagnetic"}, "notes_on_the_results": {"notes": ["Every transition is moved up by 0.50 eV, which makes the least direct gap 1.94 eV, as in HSE06. The band gap in HSE06 is 1.89 eV, and without phonons nothing is absorbed between the two.", "The transition across r²SCAN's least direct gap is forbidden or nearly so: its Kane energy 2|p|²/m is under 0.01 eV. The first transition at that point whose mean Kane energy is 1 eV or more lies 1.04 eV higher.", "The polarisations' onsets lie close together: their spread, from where one reaches 1 per μm to where all do, is 0.06 eV.", "Up to 9 eV, the mean ε₂, smoothed, has peaks of 10 at 2.9 eV and 12 at 3.9 eV.", "Light of 589 nm lies above the direct gap, so the index there is the real part of a complex one, which we haven't tested and which can change fast with the wavelength. The mean index rises by 0.5979 from 656 to 486 nm, for an Abbe number of 4.4, which doesn't count, since the crystal absorbs at or near those wavelengths.", "Sunlight (AM1.5G) offers 17.3 mA/cm² above the band gap of 1.89 eV, of which a film 500 nm thick on a mirror, with no reflection at its front, absorbs 11.3 by direct transitions. With only the radiative loss of a perfect absorber with that gap, a film's efficiency would be 16.4%.", "The order of its spins splits polarisations that the given structure makes alike, so the spread of the onsets is unsure, and the birefringence may owe something to that order.", "The remaining notes are on the crystal's structure and ground state.", "Without a U, the gap in r²SCAN of a compound with moments on an open d shell can be several times too narrow."]}, "run_times": {"this_property": ["HSE06 single point with band energies (20 atoms, 25 k-points, bands at 6 k-points, spin-polarised): 1.9 min on 16 vCPUs (AMD EPYC).", "r²SCAN single point with independent-particle optics, 2 runs (20 atoms, 98 k-points, spin-polarised): 41 s (1 k-point for the optics, 90 empty bands) and 31 min (149 empty bands) on 16 vCPUs (AMD EPYC).", "Together these used 9.0 vCPU-hours."]}}